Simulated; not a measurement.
{"formula": "BiSbPo3", "space_group": "R3m", "property": "relaxed structure and formation energy", "method": {"name": "r²SCAN+rVV10", "program": "dft", "known_error": "On layered crystals in our tests, it missed measured formation enthalpies by 0.08 eV per atom and volumes by 1.9% on average."}, "notes": ["A learned potential took the relaxation's first steps, and DFT finished it. No distortion of lower symmetry was looked for, except any that an order of spins or orbitals brings, so the crystal may be unstable against one.", "The hull is built from a list of measured and predicted phases of these elements, in the same method. Most of those were relaxed by a learned potential and then loosely by DFT, which in a few left the potential's cell as it was.", "Without spin–orbit coupling, which lowers free atoms of Tl, Pb, Bi and Po, the cohesive energy is too high.", "The density takes Po's mass number as 209.", "A label such as Po1 counts that element's sites, in the structure's order.", "Our list of phases has no other structure of this formula, so none was compared.", "Nearly all the compounds of Po from which the hull is built are copies of like elements' compounds, so a missing competing phase is likelier than usual.", "Polonium has no stable isotope, so this crystal is radioactive."], "caution": "Some of these results are doubtful; see the notes after them.", "values": {"formation_energy_eV_per_atom": -0.1, "energy_above_hull_meV_per_atom": 1, "cohesive_energy_eV_per_atom": 2.63, "band_gap_eV": 0.0, "states_at_fermi_level_per_eV_per_atom": 0.006, "unenhanced_sommerfeld_coefficient_mJ_per_K2_per_mol_of_atoms": 0.013, "density_g_per_cm3": 8.91, "volume_Å3_per_atom": 35.7, "magnetic_order": "none", "formation_energy_with_spin_orbit_eV_per_atom": -0.047, "band_gap_with_spin_orbit_eV": 0.0, "states_at_fermi_level_with_spin_orbit_per_eV_per_atom": 0.04, "dimensions_of_bonding": 2, "is_polar": true, "nearest_neighbours_Å": {"Sb–Po": 3.1, "Bi–Po": 3.15}, "neighbours": {"Bi": "6 Po (3 at 3.15 and 3 at 3.31 Å) [octahedron, angles 84 to 93°]", "Sb": "6 Po (3 at 3.10 and 3 at 3.26 Å) [octahedron]", "Po1": "3 Bi at 3.15 Å", "Po2": "3 Sb at 3.26 Å and 3 Bi at 3.31 Å", "Po3": "3 Sb at 3.10 Å"}, "shortest_distances_of_other_pairs_Å": {"Po–Po": 3.76}, "lowest_mixture_of_other_formulas": [{"formula": "BiSb3Po6", "space_group": "Cm", "share_of_atoms": 0.667, "formation_energy_eV_per_atom": -0.07, "structure_is_by_analogy": true}, {"formula": "Bi2Po3", "space_group": "R-3m", "share_of_atoms": 0.333, "formation_energy_eV_per_atom": -0.162, "structure_is_by_analogy": true}], "energy_above_that_mixture_meV_per_atom": 1}, "structure": {"cell": {"a": 4.451, "c": 31.207}, "sites": [["Bi", "3a", 0, 0, 0], ["Sb", "3a", 0, 0, 0.2022], ["Po", "3a", 0, 0, 0.3918], ["Po", "3a", 0, 0, 0.5997], ["Po", "3a", 0, 0, 0.8132]], "relaxed_in": "r²SCAN+rVV10", "before_relaxation": {"source": "a guess, made by putting other elements into another crystal's structure, with its cell estimated from like compounds, by learned potentials and a fit to DFT's volumes", "space_group": "R3m", "cell": {"a": 4.415, "c": 32.073}, "sites": [["Bi", "3a", 0, 0, 0], ["Sb", "3a", 0, 0, 0.2013], ["Po", "3a", 0, 0, 0.3922], ["Po", "3a", 0, 0, 0.5989], ["Po", "3a", 0, 0, 0.8122]]}}, "notes_on_the_results": {"notes": ["Its filled and empty bands overlap or come close between the points of the k-mesh that was tried first. So its energy is from a series of denser meshes, the last two of which agree within 1 meV per atom.", "The values with spin–orbit coupling rest on a further run, with no atom moved. All the others leave it out. In our tests on four compounds of Pb, formation energies lay 0.12 eV per atom below measured enthalpies on average without the coupling, and 0.03 below with it. The coupling's change in the states at the Fermi level is only rough, above all near a band's edge, since its tetrahedra aren't corrected for the bands' curvature. The states vary steeply with energy near the Fermi level, so their average can be far from the density at that level itself.", "The states at the Fermi level are averaged over about 0.1 eV. The mesh of k-points doesn't resolve so few, so they and the Sommerfeld coefficient are only rough.", "The strongest bonds, judged by their lengths, form layers, and the shortest contact between those is Po–Po at 3.76 Å.", "The formation energy is relative to rhombohedral Bi, rhombohedral Sb and simple cubic Po.", "The relaxed crystal is itself among the listed phases, one built by analogy with a form of BiSbTe₃.", "No moments survive from a start with parallel spins.", "Any gap is under 0.05 eV, as the valence and conduction bands touch or nearly do. They are at most 0.02 eV apart.", "With spin–orbit coupling it has no gap, as the valence and conduction bands overlap by at least 0.36 eV.", "Its bands, in r²SCAN+rVV10, touch or overlap only slightly, and that functional can close a real gap."]}, "run_times": {"relaxation_and_ground_state": ["The learned potential PET-MAD, first guess at the structure, which DFT may not use (5 atoms): 8 s on 4 vCPUs (AMD EPYC).", "r²SCAN+rVV10 single point, 4 runs (5 atoms): from 14 s (100 k-points, light settings) to 68 s (1,350 k-points) on 4 vCPUs (Intel Xeon), summing to 2.8 min.", "r²SCAN+rVV10 relaxation, 3 runs (5 atoms): from 2.8 min (1,350 k-points, 2 steps) to 8.0 min (578 k-points, 12 steps) on 4 vCPUs (Intel Xeon), summing to 18 min.", "r²SCAN+rVV10 relaxation (5 atoms, 338 k-points, 13 steps): 2.9 min on 16 vCPUs (Intel Xeon).", "r²SCAN+rVV10 single point with band energies, 10 runs (5 atoms): from 38 s (338 k-points, bands at 48 k-points) to 3.1 min (338 k-points, bands at 527 k-points) on 4 vCPUs (Intel Xeon), summing to 12 min.", "r²SCAN+rVV10 single point with band energies (5 atoms, 121 k-points, bands at 527 k-points): 68 s on 16 vCPUs (Intel Xeon).", "r²SCAN+rVV10 single point with density of states (5 atoms, 121 k-points, 968-point k-mesh for the density of states): 31 s on 4 vCPUs (Intel Xeon).", "r²SCAN+rVV10+SOC single point with density of states (5 atoms, 121 k-points, 968-point k-mesh for the density of states): 3.5 min on 4 vCPUs (Intel Xeon).", "r²SCAN+rVV10+SOC single point with band energies (5 atoms, 121 k-points, bands at 8 k-points): 95 s on 4 vCPUs (Intel Xeon).", "Together these used 3.7 vCPU-hours."]}}